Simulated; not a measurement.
{"formula": "TlZnRhF6", "space_group": "Imma", "property": "Bader charges", "method": {"name": "r²SCAN, with Bader's analysis of the density", "program": "our DFT code", "known_error": "In our tests on over 100 crystals, our DFT code's and VASP's mean charges of an element differed by 0.01 e in the median, and by about 0.3 e at most, in perchlorates, where our DFT code's match a calculation with all the electrons."}, "notes": ["Sites are numbered by element in the order of the structure's list, and are given only where an element's atoms differ by 0.05 e or more.", "A Bader charge is not an oxidation state: in a salt it's usually smaller, and in an alloy it also counts how the atoms share the space.", "Our own script averages the atoms' charges, and gives any maximum of the density on a bond between two like atoms of a non-metal or metalloid to those atoms.", "The values leave out spin–orbit coupling.", "The remaining notes are on the crystal's structure and ground state.", "In our tests on compounds of Rh, Ir, Pd, Pt or Au with oxygen or a halogen, the gap in r²SCAN was typically 30 to 50% narrower than HSE06's, which may itself be too wide."], "structure": {"cell": {"a": 7.261, "b": 7.26, "c": 10.567}, "sites": [["Tl", "4e", 0, 0.25, 0.5745], ["Zn", "4c", 0.25, 0.25, 0.25], ["Rh", "4a", 0, 0, 0], ["F", "4e", 0, 0.25, 0.3185], ["F", "4e", 0, 0.25, 0.9236], ["F", "16j", 0.2038, 0.0501, 0.1189]], "relaxed_in": "r²SCAN", "starting_structure": "a calculated one from the Alexandria database"}, "values": {"mean_charges_e": {"Tl": 0.91, "Zn": 1.54, "Rh": 1.68, "F": -0.69}, "charges_of_unlike_sites_e": {"F1": -0.77, "F2": -0.61, "F3": -0.69}, "mean_basin_volumes_Å3": {"Tl": 33.6, "Zn": 8.4, "Rh": 12.1, "F": 14.0}}, "ground_state": {"method": "r²SCAN", "program": "our DFT code", "energy_above_hull_meV_per_atom": 6, "magnetic_order": "none"}, "run_times": {"this_property": ["Our DFT code, r²SCAN single point with Bader charges (18 atoms, 5×5×5 k-mesh): 34 s on 4 vCPUs (Intel Xeon)."]}}